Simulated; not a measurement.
{"material": "Nb₃Ga₂ on ZnO(10-10)", "family": "contacts to zinc oxide and gallium oxide", "design": {"semiconductor": "ZnO", "face": "(10-10)", "contact": "Nb3Ga2"}, "name": "Nb₃Ga₂ on ZnO(10-10)", "semiconductor": "ZnO", "semiconductor_face": "(10-10)", "contact": "Nb3Ga2", "contact_structure": "relaxed from COD 1523839", "contact_space_group": "P4/mbm", "spin": "none, so any magnetic order is left out", "terminating_element": null, "segregated_element": null, "method": "Periodic cells of alternating semiconductor and contact, each with two interfaces and its own orientation of the contact, which takes the strain. The learned potential PET-MAD chose each cell's endings and arrangement. Our DFT code then relaxed all but the semiconductor's middle in r²SCAN (PAW, 480 eV). A barrier joins r²SCAN's Fermi level to the bulk's HSE06 band edges through the electrostatic potential in that middle, with spin–orbit coupling in the valence edge. It and the interface energy are means of the cell's two interfaces. The interface energy is against the bulk semiconductor and the strained contact, whose strain energy is the learned potential's, at the chemical potentials given, which are in the middle of any range that is left free, and against the pure element for any added atoms. That with no reservoir has each cell at the potentials that favour it least, of those that the two crystals allow. A relaxation has settled once its forces are under 0.12 eV/Å and the next step promises under 0.03 eV, or once they are under 0.35 eV/Å and two steps have gained under 0.03 eV.", "check_against_measurements": {"summary": "This method failed its comparison with measurements on such contacts. Against published electron barriers of 28 contacts on ZnO and β-Ga₂O₃, it was 0.57 eV off (root mean square), and 0.28 eV too low on average. The difference between two contacts was 0.75 eV off, which is worse than the 0.25 eV of predicting none, as it makes barriers vary with the metal far more than measured ones do. Compounds and interface energies are unchecked. That comparison came before the search was made to favour stoichiometric faces, and a rerun of most of its cases was still worse than predicting none. The calculated gaps of ZnO and β-Ga₂O₃ are only 2.50 and 4.19 eV, against a measured 3.35 (as quoted in Allen's thesis, University of Canterbury, 2008) and 4.88 (as quoted by Mock et al., Physical Review B 96, 245205, 2017), so hole barriers are probably too low. So these values are this method's, and aren't known to be a real contact's.", "properties": {}}, "notes": ["with one cell, the barrier is that of the arrangement found, and another search could give a different one", "every interface is clean and at 0 K; the search lets the outer 3 to 4 Å of each crystal mix, which for a reactive metal can take up most or all of the contact, as that may be only 11 Å thick", "the search is short and can miss the lowest arrangement, and the barriers have no image lowering or band bending", "the k-mesh is shifted to leave out the zone's centre, so states at a band's very edge aren't sampled; a negative barrier means that the Fermi level lies in the band, and its size is rough", "VASP supplied the band edges' small steps from the k-mesh to the true extrema, and the spin–orbit shift", "in choosing the cells, any more or less O than a stoichiometric face has was priced at whichever end of the semiconductor's range of chemical potentials favours it least"], "caution": "Some of these results are doubtful; see the notes after them.", "electron_barrier_eV": -0.03, "hole_barrier_eV": 2.53, "hse06_band_gap_eV": 2.5, "interface_energy_J_per_m2": 1.25, "interface_energy_with_no_reservoir_J_per_m2": 1.57, "values_are": "means over the cells", "cells_without_a_result": 0, "barrier_standard_error_eV": 0.27, "barrier_standard_error_is": "from the 0.27 eV by which such a contact's cells usually scatter", "chemical_potentials_against_the_elements_eV": {"Zn": -1.64, "O": -1.64, "Nb": -0.37, "Ga": -0.56}, "cells": [{"contact_face": "(100)", "contact_strains_percent": [-0.8, -6.2], "area_angstrom2": 67.7, "formula": "Ga28Nb45O63Zn62", "electron_barrier_eV": -0.03, "hole_barrier_eV": 2.53, "interface_energy_J_per_m2": 1.25, "rough_electron_barriers_at_the_semiconductors_upper_and_lower_faces_from_the_field_in_its_middle_eV": [0.12, -0.19], "k_mesh": [4, 4, 1], "largest_force_eV_per_angstrom": 0.084, "relaxation_settled": true, "thickest_mixed_layer_angstrom": 0.3, "contact_atoms": 73, "contact_atoms_over_3.6_angstrom_from_the_semiconductors": 49, "structure_from_the_learned_potential": {"lattice_angstrom": [[6.478, 0.0, 0.0], [0.0, 10.451, 0.0], [-0.846, 0.916, 39.727]], "species": ["Nb", "Nb", "Nb", "Ga", "Ga", "Nb", "Ga", "Nb", "Nb", "Ga", "Nb", "Nb", "Zn", "O", "Zn", "O", "O", "O", "Zn", "Nb", "Zn", "O", "Zn", "O", "O", "Zn", "Zn", "O", "O", "O", "O", "Zn", "O", "Zn", "Zn", "Zn", "Zn", "O", "Zn", "O", "Zn", "O", "Zn", "O", "O", "O", "O", "O", "Zn", "Zn", "Zn", "Zn", "Zn", "O", "Zn", "O", "Zn", "O", "Zn", "O", "Zn", "O", "Zn", "O", "Zn", "O", "Zn", "O", "Zn", "O", "Zn", "O", "Zn", "O", "Zn", "O", "Zn", "O", "Zn", "O", "Zn", "O", "Zn", "O", "Zn", "O", "Zn", "O", "Zn", "O", "Zn", "O", "Zn", "O", "Zn", "O", "Zn", "O", "Zn", "O", "Zn", "O", "Zn", "O", "Zn", "O", "Zn", "O", "Zn", "O", "Zn", "O", "Zn", "O", "Zn", "O", "Zn", "Zn", "Zn", "O", "O", "O", "Zn", "O", "O", "O", "Zn", "Zn", "O", "Zn", "Zn", "O", "Zn", "O", "Zn", "O", "Zn", "O", "Nb", "Nb", "Nb", "Ga", "Ga", "Ga", "Nb", "Nb", "Nb", "Nb", "Nb", "Nb", "Ga", "Ga", "Ga", "Nb", "Nb", "Nb", "Ga", "Ga", "Ga", "Nb", "Nb", "Nb", "Nb", "Nb", "Nb", "Ga", "Ga", "Ga", "Nb", "Nb", "Nb", "Ga", "Ga", "Ga", "Nb", "Nb", "Nb", "Nb", "Nb", "Nb", "Ga", "Ga", "Ga", "Nb", "Nb", "Nb", "Ga", "Ga", "Ga", "Nb", "Nb", "Nb", "Nb", "Nb", "Nb", "Ga", "Ga", "Ga"], "cartesian_positions_angstrom": [[2.255, 10.055, -15.508], [2.251, 6.45, -15.493], [2.168, 3.033, -15.218], [4.662, 3.018, -14.537], [4.685, 6.67, -14.472], [0.396, 8.231, -14.491], [4.735, 9.821, -14.47], [0.171, 1.174, -13.927], [0.126, 4.854, -13.833], [2.915, 8.349, -13.557], [3.226, 1.149, -13.241], [3.236, 4.869, -13.205], [5.225, 8.152, -12.259], [1.531, 0.847, -12.237], [1.369, 2.959, -12.216], [1.584, 5.367, -12.161], [5.15, 5.057, -12.102], [5.098, 0.957, -12.063], [1.174, 7.524, -12.034], [5.036, 2.974, -11.996], [1.591, 10.365, -10.423], [4.884, 8.435, -10.354], [4.892, 10.424, -10.313], [1.598, 8.372, -10.309], [1.569, 3.168, -10.241], [4.912, 5.272, -10.122], [1.619, 5.127, -10.14], [4.844, 3.201, -10.03], [3.216, 0.528, -9.448], [3.25, 5.84, -9.353], [0.036, 0.527, -9.364], [3.249, 7.838, -9.396], [0.046, 5.86, -9.278], [6.467, 7.848, -9.285], [3.144, 2.491, -9.28], [0.049, 2.481, -9.205], [3.234, 10.409, -7.504], [3.246, 8.432, -7.53], [3.241, 5.192, -7.437], [3.214, 3.21, -7.47], [0.004, 10.414, -7.44], [6.474, 8.443, -7.45], [0.01, 5.194, -7.384], [6.481, 3.217, -7.419], [4.843, 0.607, -6.576], [1.634, 0.602, -6.56], [4.852, 5.84, -6.54], [1.638, 5.846, -6.534], [1.64, 7.826, -6.534], [4.841, 7.821, -6.523], [4.836, 2.587, -6.516], [1.623, 2.578, -6.482], [4.856, 0.006, -4.664], [4.856, 8.477, -4.684], [4.856, 5.226, -4.644], [4.856, 3.246, -4.679], [1.621, -0.003, -4.654], [1.622, 8.471, -4.688], [1.621, 5.233, -4.642], [1.62, 3.255, -4.662], [3.239, 7.846, -3.74], [3.239, 5.866, -3.74], [3.239, 2.62, -3.74], [3.239, 0.64, -3.74], [6.478, 7.846, -3.74], [6.478, 5.866, -3.74], [6.478, 2.62, -3.74], [6.478, 0.64, -3.74], [6.478, 0.008, -1.87], [6.478, 8.479, -1.87], [6.478, 5.233, -1.87], [6.478, 3.253, -1.87], [3.239, 0.008, -1.87], [3.239, 8.479, -1.87], [3.239, 5.233, -1.87], [3.239, 3.253, -1.87], [4.858, 7.846, -0.935], [4.858, 5.866, -0.935], [4.858, 2.62, -0.935], [4.858, 0.64, -0.935], [1.619, 7.846, -0.935], [1.619, 5.866, -0.935], [1.619, 2.62, -0.935], [1.619, 0.64, -0.935], [1.619, 0.008, 0.935], [1.619, 8.479, 0.935], [1.619, 5.233, 0.935], [1.619, 3.253, 0.935], [4.858, 0.008, 0.935], [4.858, 8.479, 0.935], [4.858, 5.233, 0.935], [4.858, 3.253, 0.935], [6.478, 7.846, 1.87], [6.478, 5.866, 1.87], [6.478, 2.62, 1.87], [6.478, 0.64, 1.87], [3.239, 7.846, 1.87], [3.239, 5.866, 1.87], [3.239, 2.62, 1.87], [3.239, 0.64, 1.87], [3.239, 0.008, 3.74], [3.239, 8.479, 3.74], [3.239, 5.233, 3.74], [3.239, 3.253, 3.74], [6.478, 0.008, 3.74], [6.478, 8.479, 3.74], [6.478, 5.233, 3.74], [6.478, 3.253, 3.74], [1.62, 7.826, 4.621], [1.621, 5.852, 4.653], [1.617, 2.616, 4.646], [1.62, 0.641, 4.693], [4.852, 7.874, 4.666], [4.855, 5.89, 4.621], [4.858, 2.596, 4.652], [4.876, 0.622, 4.746], [4.813, 5.19, 6.42], [1.612, 5.208, 6.5], [1.74, 10.457, 6.541], [1.596, 8.493, 6.476], [1.571, 3.232, 6.542], [4.781, 8.516, 6.56], [4.891, 0.039, 6.648], [4.886, 3.221, 6.592], [6.432, 5.999, 7.234], [3.248, 5.904, 7.336], [6.441, 7.994, 7.362], [-0.0, 2.483, 7.417], [3.282, 0.668, 7.526], [3.224, 2.584, 7.464], [3.16, 7.878, 7.536], [0.149, 0.518, 7.681], [6.061, 5.599, 9.035], [2.874, 3.679, 9.063], [3.196, 5.685, 9.275], [0.06, 8.889, 9.387], [3.193, 9.344, 9.465], [0.27, 2.315, 9.557], [0.815, 0.328, 9.73], [1.28, 7.523, 10.246], [1.36, 3.819, 10.312], [3.95, 7.387, 10.833], [3.736, 0.698, 10.881], [3.982, 3.768, 10.92], [5.687, 9.221, 11.398], [5.82, 2.125, 11.517], [5.77, 5.642, 11.546], [2.601, 5.643, 12.403], [2.615, 9.126, 12.415], [2.572, 2.243, 12.606], [0.661, 0.393, 12.731], [0.59, 7.453, 12.791], [0.584, 3.925, 12.868], [4.62, 0.447, 13.661], [4.6, 3.933, 13.698], [4.599, 7.408, 13.641], [2.183, 0.417, 14.59], [2.177, 3.969, 14.636], [2.185, 7.407, 14.576], [0.178, 9.155, 14.85], [0.203, 2.167, 14.875], [0.173, 5.69, 14.877], [3.411, 9.151, 16.066], [3.41, 2.186, 16.058], [3.42, 5.681, 16.085], [5.402, 0.441, 16.302], [5.414, 3.924, 16.311], [5.402, 7.427, 16.301], [1.382, 0.445, 17.215], [1.385, 3.935, 17.239], [1.382, 7.418, 17.215], [3.828, 0.454, 18.144], [3.839, 3.928, 18.155], [3.829, 7.413, 18.15], [5.825, 9.158, 18.376], [5.831, 2.185, 18.382], [5.828, 5.675, 18.379], [2.591, 9.158, 19.599], [2.587, 2.197, 19.615], [2.589, 5.664, 19.617], [0.593, 0.443, 19.84], [0.586, 3.932, 19.85], [0.592, 7.421, 19.837], [4.628, 0.461, 20.764], [4.61, 3.935, 20.802], [4.628, 7.406, 20.772], [2.174, 0.458, 21.658], [2.144, 3.93, 21.732], [2.17, 7.41, 21.66], [0.167, 9.154, 21.934], [0.165, 2.205, 21.901], [0.168, 5.663, 21.895], [3.475, 9.157, 23.056], [3.407, 2.198, 23.151], [3.389, 5.668, 23.154], [5.423, 0.519, 23.398], [5.449, 3.945, 23.493], [5.42, 7.33, 23.418]]}, "structure_relaxed_in_r2scan": {"lattice_angstrom": [[6.478, 0.0, 0.0], [0.0, 10.451, 0.0], [-0.839, 0.887, 39.732]], "species": ["Nb", "Nb", "Nb", "Ga", "Ga", "Nb", "Ga", "Nb", "Nb", "Ga", "Nb", "Nb", "Zn", "O", "Zn", "O", "O", "O", "Zn", "Nb", "Zn", "O", "Zn", "O", "O", "Zn", "Zn", "O", "O", "O", "O", "Zn", "O", "Zn", "Zn", "Zn", "Zn", "O", "Zn", "O", "Zn", "O", "Zn", "O", "O", "O", "O", "O", "Zn", "Zn", "Zn", "Zn", "Zn", "O", "Zn", "O", "Zn", "O", "Zn", "O", "Zn", "O", "Zn", "O", "Zn", "O", "Zn", "O", "Zn", "O", "Zn", "O", "Zn", "O", "Zn", "O", "Zn", "O", "Zn", "O", "Zn", "O", "Zn", "O", "Zn", "O", "Zn", "O", "Zn", "O", "Zn", "O", "Zn", "O", "Zn", "O", "Zn", "O", "Zn", "O", "Zn", "O", "Zn", "O", "Zn", "O", "Zn", "O", "Zn", "O", "Zn", "O", "Zn", "O", "Zn", "O", "Zn", "Zn", "Zn", "O", "O", "O", "Zn", "O", "O", "O", "Zn", "Zn", "O", "Zn", "Zn", "O", "Zn", "O", "Zn", "O", "Zn", "O", "Nb", "Nb", "Nb", "Ga", "Ga", "Ga", "Nb", "Nb", "Nb", "Nb", "Nb", "Nb", "Ga", "Ga", "Ga", "Nb", "Nb", "Nb", "Ga", "Ga", "Ga", "Nb", "Nb", "Nb", "Nb", "Nb", "Nb", "Ga", "Ga", "Ga", "Nb", "Nb", "Nb", "Ga", "Ga", "Ga", "Nb", "Nb", "Nb", "Nb", "Nb", "Nb", "Ga", "Ga", "Ga", "Nb", "Nb", "Nb", "Ga", "Ga", "Ga", "Nb", "Nb", "Nb", "Nb", "Nb", "Nb", "Ga", "Ga", "Ga"], "cartesian_positions_angstrom": [[2.238, 10.079, -15.489], [2.228, 6.47, -15.453], [2.159, 3.044, -15.223], [4.689, 3.026, -14.57], [4.675, 6.734, -14.458], [0.381, 8.245, -14.509], [4.732, 9.82, -14.442], [0.163, 1.181, -13.868], [0.104, 4.903, -13.849], [2.932, 8.372, -13.539], [3.241, 1.232, -13.294], [3.28, 4.824, -13.253], [5.225, 8.186, -12.278], [1.551, 0.868, -12.228], [1.417, 3.011, -12.229], [1.656, 5.405, -12.148], [5.152, 5.069, -12.084], [5.068, 0.992, -12.03], [1.156, 7.474, -12.076], [5.012, 3.009, -12.024], [1.586, 10.378, -10.467], [4.886, 8.457, -10.331], [4.887, 10.437, -10.33], [1.6, 8.394, -10.328], [1.559, 3.195, -10.212], [4.908, 5.296, -10.127], [1.628, 5.149, -10.168], [4.836, 3.23, -10.018], [3.206, 0.54, -9.44], [3.251, 5.864, -9.339], [0.038, 0.542, -9.36], [3.241, 7.862, -9.42], [0.052, 5.88, -9.276], [6.481, 7.873, -9.312], [3.144, 2.503, -9.301], [0.03, 2.495, -9.226], [3.229, 10.416, -7.528], [3.243, 8.44, -7.519], [3.242, 5.198, -7.459], [3.212, 3.216, -7.462], [0.006, 10.419, -7.466], [6.476, 8.448, -7.448], [0.012, 5.2, -7.412], [6.477, 3.222, -7.413], [4.843, 0.61, -6.574], [1.632, 0.607, -6.553], [4.854, 5.841, -6.536], [1.638, 5.847, -6.528], [1.639, 7.827, -6.545], [4.842, 7.825, -6.54], [4.833, 2.591, -6.528], [1.62, 2.583, -6.495], [4.856, 0.005, -4.679], [4.856, 8.474, -4.681], [4.857, 5.226, -4.656], [4.856, 3.245, -4.674], [1.622, -0.004, -4.666], [1.622, 8.469, -4.682], [1.621, 5.232, -4.653], [1.62, 3.252, -4.656], [3.239, 7.846, -3.74], [3.239, 5.866, -3.74], [3.239, 2.62, -3.74], [3.239, 0.64, -3.74], [6.478, 7.846, -3.74], [6.478, 5.866, -3.74], [6.478, 2.62, -3.74], [6.478, 0.64, -3.74], [6.478, 0.008, -1.87], [6.478, 8.479, -1.87], [6.478, 5.233, -1.87], [6.478, 3.253, -1.87], [3.239, 0.008, -1.87], [3.239, 8.479, -1.87], [3.239, 5.233, -1.87], [3.239, 3.253, -1.87], [4.858, 7.846, -0.935], [4.858, 5.866, -0.935], [4.858, 2.62, -0.935], [4.858, 0.64, -0.935], [1.619, 7.846, -0.935], [1.619, 5.866, -0.935], [1.619, 2.62, -0.935], [1.619, 0.64, -0.935], [1.619, 0.008, 0.935], [1.619, 8.479, 0.935], [1.619, 5.233, 0.935], [1.619, 3.253, 0.935], [4.858, 0.008, 0.935], [4.858, 8.479, 0.935], [4.858, 5.233, 0.935], [4.858, 3.253, 0.935], [6.478, 7.846, 1.87], [6.478, 5.866, 1.87], [6.478, 2.62, 1.87], [6.478, 0.64, 1.87], [3.239, 7.846, 1.87], [3.239, 5.866, 1.87], [3.239, 2.62, 1.87], [3.239, 0.64, 1.87], [3.239, 0.008, 3.74], [3.239, 8.479, 3.74], [3.239, 5.233, 3.74], [3.239, 3.253, 3.74], [6.478, 0.008, 3.74], [6.478, 8.479, 3.74], [6.478, 5.233, 3.74], [6.478, 3.253, 3.74], [1.62, 7.828, 4.645], [1.618, 5.855, 4.634], [1.618, 2.62, 4.669], [1.618, 0.648, 4.671], [4.854, 7.879, 4.694], [4.855, 5.896, 4.597], [4.859, 2.592, 4.675], [4.874, 0.622, 4.729], [4.809, 5.211, 6.416], [1.581, 5.237, 6.507], [1.719, 10.459, 6.545], [1.577, 8.5, 6.476], [1.566, 3.259, 6.542], [4.778, 8.524, 6.56], [4.867, 0.046, 6.677], [4.893, 3.239, 6.584], [6.408, 6.011, 7.246], [3.23, 5.921, 7.293], [6.428, 8.016, 7.42], [0.003, 2.498, 7.438], [3.251, 0.71, 7.486], [3.221, 2.614, 7.476], [3.146, 7.898, 7.54], [0.117, 0.53, 7.656], [5.972, 5.613, 9.047], [2.932, 3.672, 9.104], [3.162, 5.733, 9.252], [0.076, 8.864, 9.354], [3.191, 9.272, 9.55], [0.348, 2.34, 9.499], [0.82, 0.328, 9.721], [1.273, 7.492, 10.254], [1.353, 3.878, 10.296], [3.965, 7.357, 10.865], [3.744, 0.717, 10.831], [4.0, 3.776, 10.864], [5.704, 9.253, 11.341], [5.864, 2.112, 11.47], [5.796, 5.653, 11.554], [2.592, 5.642, 12.42], [2.65, 9.137, 12.408], [2.618, 2.226, 12.617], [0.681, 0.385, 12.73], [0.602, 7.495, 12.786], [0.61, 3.901, 12.852], [4.65, 0.454, 13.672], [4.629, 3.922, 13.696], [4.622, 7.412, 13.655], [2.2, 0.416, 14.59], [2.195, 3.964, 14.626], [2.193, 7.414, 14.568], [0.181, 9.164, 14.858], [0.215, 2.171, 14.869], [0.185, 5.682, 14.859], [3.435, 9.148, 16.048], [3.423, 2.186, 16.043], [3.433, 5.682, 16.062], [5.418, 0.448, 16.316], [5.43, 3.922, 16.315], [5.424, 7.419, 16.308], [1.397, 0.445, 17.23], [1.395, 3.932, 17.241], [1.397, 7.407, 17.217], [3.84, 0.451, 18.142], [3.846, 3.927, 18.142], [3.842, 7.41, 18.145], [5.84, 9.154, 18.394], [5.845, 2.186, 18.403], [5.847, 5.672, 18.4], [2.609, 9.156, 19.606], [2.602, 2.198, 19.615], [2.603, 5.66, 19.613], [0.605, 0.442, 19.856], [0.601, 3.929, 19.872], [0.608, 7.418, 19.853], [4.639, 0.45, 20.763], [4.616, 3.93, 20.789], [4.643, 7.403, 20.767], [2.184, 0.45, 21.664], [2.167, 3.933, 21.744], [2.184, 7.405, 21.675], [0.18, 9.153, 21.973], [0.18, 2.206, 21.937], [0.179, 5.661, 21.922], [3.492, 9.155, 23.054], [3.399, 2.18, 23.173], [3.385, 5.672, 23.196], [5.414, 0.521, 23.402], [5.438, 3.938, 23.458], [5.407, 7.325, 23.411]]}}], "notes_on_the_results": {"notes": ["at electron barriers under 0.37 eV the Fermi level is inside r²SCAN's own conduction band, whose electrons may hold the barrier up", "the search could add or remove atoms at the chemical potentials given, as if from a reservoir, and the interface energy includes what that gained; had the two crystals been their only source, with pure elements left over, the same cells would give 1.57 J/m², or less if those elements reacted in turn"]}, "run_times": ["structure search with the learned potential PET-MAD (198 atoms): 1,069 s on 16 vCPUs (AMD EPYC).", "r²SCAN relaxation in our DFT code (198 atoms): 547 s on 16 vCPUs (Intel Xeon).", "r²SCAN single point in our DFT code (198 atoms): 551 s on 60 vCPUs (Intel Xeon)."]}